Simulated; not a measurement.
{"material": "amorphous Si₀.₇Sr₀.₃O₁.₂₄N₀.₃₁ on GaN", "family": "amorphous insulators on GaN and silicon carbide", "design": {"channel": "GaN", "host": "Si", "guest": "Sr", "share": 0.3, "nitrogen": 0.2}, "what": "one cell of amorphous Si₀.₇Sr₀.₃O₁.₂₄N₀.₃₁", "formula": "Sr14N14O57Si32", "method": "Quenched from the melt with the learned potential PET-MAD, which also gave the vibrations, and relaxed with its cell in r²SCAN (our DFT code). The gap with vibrations is from one snapshot, so its difference from the gap at rest is noisy. A gap is at Γ. It passes over one filled level for every 20 anions, and up to as many empty ones that are spread over fewer than ten atoms. The optical permittivity is from r²SCAN in VASP.", "check_against_measurements": {"summary": "Barriers for holes were compared with 18 photoemission values from three groups, mostly of simple oxides on GaN. A change of insulator within one group's values was 0.63 eV off, against 1.03 eV for predicting no change, but among the metal oxides alone it was hardly better than predicting no change. Barriers for electrons failed the same check (1.6 eV off, no better than no change), and oxynitrides, the interface's own dipole and the other properties are unchecked.", "properties": {"barrier for holes": {"bar": "missed, with an error in a change of 0.63 eV, where 0.5 was allowed and predicting no change gives 1.03", "least_change_taken_as_resolved": "0.65 eV"}}, "failed": {"barrier for electrons": "an error in a change of 1.63 eV, against a bar of 0.50 and 1.60 for predicting no change"}}, "known_limit": "Against 12 measured cases on GaN and SiC, ten of this method's conduction edges were within about 0.8 eV, as often high as low. MgO's was about 3 eV too low, and that of an oxide of Al and Ti 1.5 eV too high. So a change in the barrier for electrons between insulators was no better than predicting none.", "caveats": ["By our own rule, a cell is partly crystallised if its cations' strongest Bragg peak is over half a perfect crystal's. Glassy ones have 0.15 to 0.4 of it, and some lie between.", "The hybrid's gaps of these glasses can miss those of real films by about 2 eV either way. Silica's is 9.9 eV against a measured 8.9 (Afanas'ev and Stesmans, 2000), and MgO's barriers on GaN are 2.3 eV for holes and 0.1 for electrons, against a measured 1.2 and 2.8 (Supardan and colleagues, 2019)."], "quench_ps": 13.8, "partly_crystallised": false, "density_g_cm3": 3.132, "optical_permittivity_zz": 2.672, "gap_ev": {"r2scan": 3.829, "hse06": 4.724, "dielectric_dependent_pbe0": 6.542, "dielectric_dependent_pbe0_with_vibrations": 6.175}, "cations": {"Si": {"anions_around": 4.0, "median_bond_angstrom": 1.658}, "Sr": {"anions_around": 6.143, "median_bond_angstrom": 2.61}}, "largest_force_left_ev_angstrom": 0.039, "structure_from_learned_potential": {"lattice_angstrom": [[11.967, 0.0, 0.0], [0.0, 11.967, 0.0], [0.0, 0.0, 11.967]], "sites_fractional": [["O", 0.1863, 0.7197, 0.3122], ["Si", 0.5082, 0.774, 0.0055], ["O", 0.7275, 0.8969, 0.216], ["O", 0.914, 0.5985, 0.6737], ["Si", 0.0622, 0.9119, 0.0517], ["O", 0.9861, 0.8076, 0.0054], ["Sr", 0.3491, 0.4281, 0.6757], ["Sr", 0.7765, 0.3218, 0.0949], ["Si", 0.5465, 0.1786, 0.2657], ["O", 0.767, 0.261, 0.6943], ["O", 0.1599, 0.4764, 0.7259], ["Si", 0.4384, 0.5035, 0.4235], ["O", 0.3692, 0.2649, 0.7993], ["Sr", 0.8151, 0.7762, 0.6231], ["O", 0.3006, 0.4017, 0.9665], ["O", 0.7355, 0.5597, 0.7915], ["Si", 0.1888, 0.5997, 0.7769], ["Si", 0.4599, 0.6495, 0.7961], ["N", 0.2337, 0.037, 0.5517], ["Sr", 0.0953, 0.0975, 0.2655], ["N", 0.2515, 0.8711, 0.7191], ["N", 0.328, 0.6148, 0.7717], ["N", 0.7417, 0.6264, 0.4771], ["O", 0.7852, 0.0742, 0.0975], ["O", 0.6708, 0.4333, 0.6162], ["Sr", 0.2406, 0.3709, 0.3188], ["O", 0.4826, 0.3931, 0.4973], ["O", 0.488, 0.7539, 0.7092], ["Si", 0.9045, 0.0922, 0.0182], ["O", 0.1434, 0.68, 0.6637], ["O", 0.1567, 0.2583, 0.8861], ["Si", 0.7448, 0.3278, 0.5737], ["O", 0.5723, 0.1665, 0.7745], ["O", 0.0224, 0.035, 0.4654], ["O", 0.8791, 0.0308, 0.3019], ["O", 0.8181, 0.2722, 0.304], ["O", 0.0395, 0.2831, 0.3764], ["Si", 0.6401, 0.4828, 0.7368], ["Sr", 0.0469, 0.515, 0.5585], ["O", 0.8301, 0.9106, 0.4868], ["O", 0.4494, 0.2166, 0.6019], ["Sr", 0.9683, 0.2401, 0.8164], ["Si", 0.9257, 0.9506, 0.4096], ["Si", 0.0095, 0.7303, 0.8936], ["O", 0.9974, 0.8527, 0.3462], ["Si", 0.8939, 0.5924, 0.2036], ["Si", 0.5157, 0.2629, 0.4919], ["Sr", 0.329, 0.8566, 0.2269], ["O", 0.8767, 0.524, 0.3202], ["O", 0.1147, 0.9646, 0.9319], ["O", 0.6091, 0.4839, 0.1223], ["N", 0.8453, 0.3962, 0.4913], ["Si", 0.7657, 0.0243, 0.2247], ["O", 0.3172, 0.518, 0.4815], ["O", 0.6153, 0.7573, 0.0965], ["Si", 0.1014, 0.0021, 0.5751], ["Si", 0.6225, 0.6889, 0.4464], ["O", 0.4694, 0.1231, 0.1725], ["N", 0.4459, 0.4709, 0.2871], ["O", 0.6057, 0.795, 0.5303], ["O", 0.3815, 0.0538, 0.7415], ["Si", 0.8777, 0.5551, 0.7928], ["Si", 0.0728, 0.7864, 0.2555], ["O", 0.1114, 0.5159, 0.3738], ["Si", 0.7429, 0.1881, 0.3909], ["Si", 0.0146, 0.9709, 0.8269], ["N", 0.0155, 0.8309, 0.7863], ["O", 0.5048, 0.6177, 0.4632], ["O", 0.6692, 0.461, 0.3415], ["O", 0.3932, 0.76, 0.0758], ["Sr", 0.0863, 0.4531, 0.9895], ["O", 0.0743, 0.8656, 0.5765], ["Sr", 0.3217, 0.9411, 0.9174], ["N", 0.9032, 0.0336, 0.8879], ["Si", 0.6863, 0.7692, 0.2108], ["Si", 0.1339, 0.5927, 0.2689], ["N", 0.6568, 0.2483, 0.4891], ["Sr", 0.3885, 0.5444, 0.0749], ["O", 0.3004, 0.0083, 0.111], ["O", 0.6442, 0.9135, 0.7072], ["O", 0.5922, 0.2983, 0.2215], ["Si", 0.3385, 0.1346, 0.1224], ["N", 0.6692, 0.1046, 0.2993], ["Si", 0.1262, 0.8137, 0.6924], ["Si", 0.2847, 0.2795, 0.9158], ["O", 0.6099, 0.7396, 0.3175], ["Si", 0.317, 0.9716, 0.6431], ["N", 0.1165, 0.6411, 0.8906], ["Si", 0.6767, 0.2538, 0.8025], ["O", 0.048, 0.0401, 0.7073], ["O", 0.8842, 0.5057, 0.101], ["O", 0.8538, 0.1823, 0.4755], ["O", 0.2585, 0.2058, 0.2036], ["Si", 0.576, 0.4368, 0.2434], ["O", 0.8894, 0.6605, 0.8844], ["O", 0.9184, 0.4384, 0.8431], ["Si", 0.4425, 0.1733, 0.731], ["O", 0.3458, 0.1819, 0.9937], ["O", 0.4719, 0.1998, 0.3795], ["O", 0.7906, 0.6851, 0.1912], ["N", 0.521, 0.6618, 0.9205], ["Sr", 0.3316, 0.7094, 0.571], ["O", 0.5232, 0.5447, 0.7247], ["N", 0.017, 0.6609, 0.2146], ["Si", 0.7775, 0.5093, 0.4119], ["O", 0.9898, 0.0194, 0.0982], ["O", 0.6212, 0.3764, 0.8198], ["Si", 0.9123, 0.293, 0.4072], ["O", 0.2039, 0.5251, 0.1757], ["O", 0.5199, 0.8971, 0.953], ["O", 0.9383, 0.2216, 0.0259], ["Sr", 0.715, 0.6028, 0.9989], ["O", 0.4357, 0.9183, 0.5862], ["Sr", 0.6778, 0.9999, 0.8838], ["Si", 0.5479, 0.8546, 0.6391], ["O", 0.7357, 0.2098, 0.9107], ["N", 0.1313, 0.8746, 0.1654]]}, "structure_after_r2scan": {"lattice_angstrom": [[11.851, -0.045, 0.143], [-0.045, 12.447, -0.212], [0.143, -0.212, 11.626]], "sites_fractional": [["O", 0.1921, 0.7278, 0.2999], ["Si", 0.5152, 0.7774, 0.0182], ["O", 0.7208, 0.8915, 0.2435], ["O", 0.9111, 0.5925, 0.6665], ["Si", 0.0566, 0.9104, 0.0424], ["O", 0.965, 0.8181, 0.9997], ["Sr", 0.3501, 0.4339, 0.7085], ["Sr", 0.7821, 0.3329, 0.0993], ["Si", 0.5479, 0.1791, 0.2607], ["O", 0.7569, 0.2717, 0.6948], ["O", 0.1592, 0.4932, 0.7439], ["Si", 0.4373, 0.4897, 0.4393], ["O", 0.3513, 0.2527, 0.7933], ["Sr", 0.8213, 0.7721, 0.6177], ["O", 0.3163, 0.4132, 0.9433], ["O", 0.7359, 0.5392, 0.8019], ["Si", 0.1893, 0.618, 0.7792], ["Si", 0.4636, 0.6585, 0.8017], ["N", 0.2428, 0.0261, 0.5467], ["Sr", 0.0815, 0.1197, 0.2566], ["N", 0.2497, 0.8667, 0.7131], ["N", 0.3293, 0.6296, 0.779], ["N", 0.7466, 0.6209, 0.4756], ["O", 0.7766, 0.0445, 0.0932], ["O", 0.6673, 0.438, 0.6111], ["Sr", 0.2378, 0.3802, 0.3123], ["O", 0.4731, 0.3819, 0.5136], ["O", 0.4897, 0.7616, 0.7201], ["Si", 0.8982, 0.0795, 0.0224], ["O", 0.1445, 0.682, 0.6579], ["O", 0.1497, 0.2772, 0.9095], ["Si", 0.7411, 0.3337, 0.5718], ["O", 0.5645, 0.1684, 0.7882], ["O", 0.0311, 0.0282, 0.4538], ["O", 0.875, 0.0292, 0.3028], ["O", 0.825, 0.2677, 0.2981], ["O", 0.0437, 0.2942, 0.3764], ["Si", 0.6329, 0.4811, 0.7377], ["Sr", 0.0572, 0.5071, 0.5621], ["O", 0.8391, 0.9065, 0.4872], ["O", 0.4561, 0.1987, 0.6025], ["Sr", 0.9594, 0.2417, 0.8331], ["Si", 0.9296, 0.9473, 0.4008], ["Si", 0.9979, 0.7392, 0.8872], ["O", 0.9963, 0.8548, 0.3232], ["Si", 0.8987, 0.5942, 0.2008], ["Si", 0.5136, 0.2583, 0.4946], ["Sr", 0.3255, 0.8851, 0.2352], ["O", 0.8833, 0.5205, 0.3138], ["O", 0.1082, 0.9598, 0.9195], ["O", 0.6071, 0.4779, 0.1228], ["N", 0.8464, 0.3975, 0.4899], ["Si", 0.759, 0.0143, 0.2292], ["O", 0.3151, 0.5112, 0.4999], ["O", 0.629, 0.7619, 0.099], ["Si", 0.1078, 0.9933, 0.5648], ["Si", 0.6238, 0.6743, 0.4498], ["O", 0.4705, 0.1211, 0.1664], ["N", 0.4455, 0.4579, 0.2976], ["O", 0.6074, 0.7809, 0.5338], ["O", 0.3828, 0.0454, 0.7451], ["Si", 0.8778, 0.5508, 0.7895], ["Si", 0.0788, 0.7851, 0.2364], ["O", 0.1202, 0.5334, 0.3742], ["Si", 0.7463, 0.189, 0.3874], ["Si", 0.0074, 0.9683, 0.8165], ["N", 0.0037, 0.8308, 0.7734], ["O", 0.5088, 0.601, 0.4738], ["O", 0.6753, 0.4527, 0.339], ["O", 0.4029, 0.7657, 0.0993], ["Sr", 0.0953, 0.477, 0.9751], ["O", 0.0815, 0.8608, 0.5607], ["Sr", 0.3104, 0.8967, 0.9235], ["N", 0.8987, 0.0349, 0.8829], ["Si", 0.6908, 0.7663, 0.2212], ["Si", 0.1419, 0.6017, 0.2641], ["N", 0.6569, 0.253, 0.4848], ["Sr", 0.3996, 0.5481, 0.0777], ["O", 0.2943, 0.0202, 0.0974], ["O", 0.6488, 0.9137, 0.7059], ["O", 0.5942, 0.2945, 0.2168], ["Si", 0.3377, 0.1401, 0.1215], ["N", 0.6685, 0.1065, 0.2969], ["Si", 0.1232, 0.8125, 0.6819], ["Si", 0.2839, 0.2884, 0.9205], ["O", 0.607, 0.7216, 0.3196], ["Si", 0.3208, 0.9646, 0.6421], ["N", 0.1155, 0.6683, 0.893], ["Si", 0.6637, 0.2627, 0.8057], ["O", 0.0479, 0.031, 0.6969], ["O", 0.8852, 0.5125, 0.0913], ["O", 0.8579, 0.1886, 0.4739], ["O", 0.2596, 0.2047, 0.2157], ["Si", 0.5754, 0.4279, 0.2455], ["O", 0.8847, 0.6598, 0.8791], ["O", 0.929, 0.443, 0.8373], ["Si", 0.4363, 0.1644, 0.7342], ["O", 0.3492, 0.2077, 0.0045], ["O", 0.4698, 0.2003, 0.377], ["O", 0.7975, 0.6865, 0.1982], ["N", 0.5235, 0.6666, 0.9294], ["Sr", 0.3384, 0.7065, 0.5681], ["O", 0.5257, 0.5555, 0.7269], ["N", 0.0238, 0.6594, 0.2058], ["Si", 0.7827, 0.5055, 0.4103], ["O", 0.9893, 0.0143, 0.0991], ["O", 0.5935, 0.376, 0.8101], ["Si", 0.9135, 0.2964, 0.4064], ["O", 0.2109, 0.5291, 0.1682], ["O", 0.5203, 0.893, 0.9613], ["O", 0.9264, 0.2043, 0.044], ["Sr", 0.7149, 0.6021, 0.0052], ["O", 0.4408, 0.9091, 0.5841], ["Sr", 0.666, 0.0078, 0.8854], ["Si", 0.5514, 0.8517, 0.6412], ["O", 0.7329, 0.2349, 0.9142], ["N", 0.1405, 0.8628, 0.1389]]}, "run_times": ["r²SCAN and HSE06 on the channel's crystal in our DFT code (4 atoms): 11 s on 16 vCPUs (Intel Xeon).", "melt, quench and vibrations of the glass with PET-MAD, 6 runs (117 atoms): 1,943 to 2,346 s each on 4 vCPUs (AMD EPYC).", "r²SCAN relaxation of the glass in our DFT code, 6 runs (117 atoms): 270 to 652 s each on 16 vCPUs (AMD EPYC, Intel Xeon).", "levels of the glass in our DFT code, once with HSE06 and twice with dielectric-dependent PBE0, 6 runs (117 atoms): 281 to 407 s each on 16 vCPUs (Intel Xeon).", "melt and quench of the insulator on the channel with PET-MAD, 10 runs (296 atoms): 750 to 1,705 s each on 16 vCPUs (AMD EPYC, Intel Xeon).", "r²SCAN relaxation of the stack in our DFT code, 10 runs (386 atoms): 484 to 1,129 s each on 16 vCPUs (Intel Xeon)."]}